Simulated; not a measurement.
{"formula": "CdSnAs2", "space_group": "I-42d", "property": "the electronic and static permittivities, Born charges and optical vibrations at Γ", "method": {"name": "the dielectric response, starting from the crystal as relaxed in HSE06+D3", "program": "our DFT code", "as_run": ["Our DFT code calculated the response to a field and the vibrations at Γ by perturbation theory in HSE06+D3, for the relaxed crystal. The force constants come from a coarser k-mesh than usual, on which soft polar vibrations come out too soft."], "in_general": "Perturbation theory gives the electronic permittivity and, except in most magnets, the Born charges. Where it can't take the ground state's functional, another stands in. Harmonic vibrations give the ions' part. Against measurements, r²SCAN's electronic permittivity was typically 5% off (HSE06's 2%), at worst 31% high or 66% low, and the top frequency 3%. Across 120 crystals, r²SCAN's static permittivity was typically 4% off below 20, and 21% above. Our DFT code gives the electrons' response and force constants. A repeat uses VASP. Our own scripts take slopes where runs give only forces or Berry phases, impose symmetry and sum rules, find the modes, and apply Gonze and Lee's formulas."}, "caution": "Some of these results are doubtful; see the notes after them.", "values": {"electronic_permittivity": null, "static_permittivity": null, "refractive_index": null, "birefringence": null, "lowest_optical_vibration_at_Γ_in_cm⁻¹": null, "highest_vibration_at_Γ_without_the_longitudinal_shift_in_cm⁻¹": null, "highest_vibration_at_Γ_with_the_longitudinal_shift_in_cm⁻¹": null}, "structure": {"cell": {"a": 6.058, "c": 11.841}, "sites": [["Cd", "4a", 0, 0, 0], ["Sn", "4b", 0, 0, 0.5], ["As", "8d", 0.2544, 0.25, 0.125]], "relaxed_in": "HSE06+D3", "starting_structure": "a calculated one from the Materials Project"}, "notes_on_the_results": {"notes": ["Our DFT code calculated the response to a field and the vibrations at Γ by perturbation theory in HSE06+D3, for the relaxed crystal. The force constants come from a coarser k-mesh than usual, on which soft polar vibrations come out too soft.", "This tool's values are printed only as calculated, and are too unsure to count as results. The response to a field didn't converge with the k-points of our usual mesh, and no finer one was run.", "Electronic permittivity ε∞, with the ions held: 10.98 in the plane of a and b and 11.83 along c, with a mean of 11.26. Well below the gap and above the vibrations, the mean gives a refractive index of 3.356, and the birefringence is 0.126, with the higher index for a field along c.", "Born charges in e, as means over directions: Cd +2.21, Sn +2.35, As −2.28.", "Static permittivity, with the ions free and the cell held: 13.3 in the plane of a and b and 14.0 along c, with a mean of 13.5. Of the 2.25 that the ions add to the mean, 0.55 comes from the vibration at 208 cm⁻¹ (kinetic energy 68% As and 27% Cd), 0.53 from that at 232 cm⁻¹ (59% As and 36% Sn) and 0.40 from that at 206 cm⁻¹ (69% As and 31% Cd). The lowest vibration that adds 0.1 or more is at 145 cm⁻¹ (58% Cd and 36% Sn), and adds 0.23. The polar vibrations' mean frequency, weighted by what each adds and taken over inverse squares, is 207 cm⁻¹. That leaves out those under 145 cm⁻¹, which together add only 0.03.", "Optical vibrations at Γ, without the longitudinal shift, in cm⁻¹: 42* (×2), 62*, 67, 78* (×2), 145* (×2), 170, 187, 193, 206* (×2), 207, 208*, 232* (×2), 237, 242* (×2), 247*. Those marked * are infrared-active. The lowest one's kinetic energy is 56% Cd, 31% As and 13% Sn, and the highest one's 69% As and 30% Sn. With the field that a long polar wave brings, the highest frequency in any direction is 254 cm⁻¹."], "on_the_method": {"caveats": ["This tool's values are printed only as calculated, and are too unsure to count as results."]}}, "run_times": {"this_calculation": ["Our DFT code, HSE06+D3 DFPT Γ-point phonons with their ground state (8 atoms, 3×3×3 k-mesh): 4.6 min on 16 vCPUs (AMD EPYC).", "Our DFT code, HSE06 single point (8 atoms, 36 k-points): 32 s on 16 vCPUs (AMD EPYC).", "Our DFT code, HSE06 DFPT permittivity and Born charges with their ground state (8 atoms, 36 k-points): 28 min on 16 vCPUs (Intel Xeon).", "Together these used 8.8 vCPU-hours."]}}